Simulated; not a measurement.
{"formula": "HfCu12", "space_group": "I4/mmm", "property": "electric field gradients and quadrupole couplings", "method": {"name": "r²SCAN", "program": "dft", "known_error": "In our tests on 74 crystals, 83 quadrupole couplings of various elements lay typically 10% from the measured ones, and within 25% four times in five, though small ones can be far off."}, "notes": ["The gradients are for atoms at rest. Vzz is the tensor's principal value of largest size. A coupling is the size of eQVzz/h, for the isotope's tabulated quadrupole moment Q (Stone, IAEA, INDC(NDS)-0833, 2021). A site's number counts its element's sites in the structure's order.", "Spin–orbit coupling is left out, which can move the gradients at and beside Hf. In our tests it moved some heavy elements' by next to nothing, and Bi's in Bi₂Se₃ by over half."], "caution": "Some of these results are doubtful; see the notes after them.", "structure": {"cell": {"a": 8.286, "c": 4.705}, "sites": [["Hf", "2a", 0, 0, 0], ["Cu", "8f", 0.25, 0.25, 0.25], ["Cu", "8i", 0.3526, 0, 0], ["Cu", "8j", 0.2861, 0.5, 0]], "relaxed_in": "r²SCAN", "starting_structure": "a calculated one from the Alexandria database"}, "values": {"sites": {"Hf": {"Vzz_1e21_V_per_m2": 0.13, "asymmetry": 0.0, "isotope": "177Hf", "quadrupole_coupling_size_MHz": 10.5, "highest_NQR_line_MHz": 2.25}, "Cu1": {"Vzz_1e21_V_per_m2": -2.9, "asymmetry": 0.4, "Vzz_axis": "at 31° to its shortest bond (to Cu)", "isotope": "63Cu", "quadrupole_coupling_size_MHz": 15.4, "highest_NQR_line_MHz": 7.92}, "Cu2": {"Vzz_1e21_V_per_m2": 2.13, "asymmetry": 0.84, "Vzz_axis": "at right angles to c (towards a neighbouring Cu)", "isotope": "63Cu", "quadrupole_coupling_size_MHz": 11.3, "highest_NQR_line_MHz": 6.3}, "Cu3": {"Vzz_1e21_V_per_m2": -3.79, "asymmetry": 0.14, "Vzz_axis": "at right angles to c", "isotope": "63Cu", "quadrupole_coupling_size_MHz": 20.2, "highest_NQR_line_MHz": 10.1}}}, "ground_state": {"method": "r²SCAN", "program": "dft", "energy_above_hull_meV_per_atom": 65, "magnetic_order": "none"}, "notes_on_the_results": {"notes": ["By Löwdin's projections, Cu1's d orbitals hold 9.78 electrons, and dxy + dx²−y² − (dxz + dyz)/2 − dz² is 0.00, with z along the axis of Vzz; Cu2's d orbitals hold 9.79 electrons, and dxy + dx²−y² − (dxz + dyz)/2 − dz² is +0.02, with z along the axis of Vzz; Cu3's d orbitals hold 9.76 electrons, and dxy + dx²−y² − (dxz + dyz)/2 − dz² is 0.00, with z along the axis of Vzz. These counts move charge from anions to cations, so they compare only between sites with like neighbours, and to about 0.03 electron. A positive imbalance makes Vzz more positive, but uneven p orbitals, which aren't counted, often outweigh it.", "At Hf, a coarser mesh of k-points may change the gradient by up to a quarter, or by 0.04 × 10²¹ V/m² where it is small.", "Where the asymmetry is near 1, Vzz's sign and axis say little."]}, "run_times": {"this_property": ["r²SCAN single point with electric field gradients (13 atoms, 1,215 k-points): 26 s on 16 vCPUs (Intel Xeon).", "r²SCAN single point with electric field gradients (13 atoms, 648 k-points): 43 s on 4 vCPUs (Intel Xeon).", "r²SCAN single point (13 atoms, 648 k-points): 66 s on 4 vCPUs (Intel Xeon).", "Together these used 14 vCPU-minutes."]}}